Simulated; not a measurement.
{"formula": "LaMg6Zn2", "space_group": "P4/mmm", "property": "electric field gradients and quadrupole couplings", "method": {"name": "r²SCAN", "program": "dft", "known_error": "In our tests on 74 crystals, 83 quadrupole couplings of various elements lay typically 10% from the measured ones, and within 25% four times in five, though small ones can be far off."}, "notes": ["The gradients are for atoms at rest. Vzz is the tensor's principal value of largest size. A coupling is the size of eQVzz/h, for the isotope's tabulated quadrupole moment Q (Stone, IAEA, INDC(NDS)-0833, 2021). A site's number counts its element's sites in the structure's order."], "caution": "Some of these results are doubtful; see the notes after them.", "values": {"sites": {"La": {"Vzz_1e21_V_per_m2": 8.05, "asymmetry": 0.0, "Vzz_axis": "along c", "isotope": "139La", "quadrupole_coupling_size_MHz": 40.1, "highest_NQR_line_MHz": 8.59}, "Mg1": {"Vzz_1e21_V_per_m2": -0.02}, "Mg2": {"Vzz_1e21_V_per_m2": 0.33, "asymmetry": 0.0, "isotope": "25Mg", "quadrupole_coupling_size_MHz": 1.58, "highest_NQR_line_MHz": 0.473}, "Mg3": {"Vzz_1e21_V_per_m2": -0.61, "asymmetry": 0.66, "isotope": "25Mg", "quadrupole_coupling_size_MHz": 2.92, "highest_NQR_line_MHz": 0.818}, "Zn": {"Vzz_1e21_V_per_m2": 1.44, "asymmetry": 0.0, "isotope": "67Zn", "quadrupole_coupling_size_MHz": 4.25, "highest_NQR_line_MHz": 1.28}}}, "structure": {"cell": {"a": 4.543, "c": 9.876}, "sites": [["La", "1a", 0, 0, 0], ["Mg", "1b", 0, 0, 0.5], ["Mg", "1d", 0.5, 0.5, 0.5], ["Mg", "4i", 0, 0.5, 0.2799], ["Zn", "2h", 0.5, 0.5, 0.1226]], "relaxed_in": "r²SCAN", "starting_structure": "a calculated one from the Alexandria database"}, "ground_state": {"method": "r²SCAN", "program": "dft", "energy_above_hull_meV_per_atom": 4, "magnetic_order": "none"}, "notes_on_the_results": {"notes": ["At Mg1, Mg2, Mg3 and Zn, a coarser mesh of k-points may change the gradient by up to a quarter, or by 0.04 × 10²¹ V/m² where it is small.", "At Mg1 the asymmetry comes out as 0.00, and 25Mg's coupling and highest NQR line as 0.072 and 0.022 MHz. Only Vzz is given as a value, and it shows only that the gradient is near zero, since in a metal so small a one may be mostly the k-mesh's noise."]}, "run_times": {"this_property": ["r²SCAN single point with electric field gradients (9 atoms, 1,960 k-points): 14 s on 16 vCPUs (AMD EPYC).", "r²SCAN single point with electric field gradients (9 atoms, 968 k-points): 25 s on 4 vCPUs (AMD EPYC).", "Together these used 5.4 vCPU-minutes."]}}